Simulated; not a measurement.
{"formula": "LaCu9Zn2", "space_group": "I4_1/amd", "property": "optical response and colour of a metal", "method": {"name": "r²SCAN", "program": "dft", "known_error": "In our tests on 21 metals, its reflectance near 633 nm missed the measured one by 4 percentage points in the median, but by 19 to 28 in copper, TiN and AuAl₂, and in an earlier test by 38 in VN."}, "notes": ["The spectrum is that of independent particles, without local fields or spin–orbit coupling. The free electrons' damping isn't calculated, but taken as 0.1 eV. The transitions between bands are smeared by 0.1 eV, and their lifetimes, which would smooth peaks and dips, are left out.", "A reflectance is a flat surface's at normal incidence, and the colour is that of its mirror reflection in daylight. They and ε are means over polarisations. The film is free-standing and has that mean ε, and the sunlight is AM1.5G. The sphere is far smaller than the wavelength, and a value for a range is a mean over photon energy. The dip is the lowest clear local minimum from 390 to 750 nm, and its place is only rough.", "r²SCAN puts the filled d bands of Cu too high, so any transitions from them begin too low, in a true metal by some tenths of an eV. r²SCAN misplaces the f levels of La, so the transitions from or to them are unreliable.", "The lowest plasmon is taken as the first energy at which ε₁ rises through zero with an ε₂ under 2, or under 5 if that zero is sharp. The strongest peak of energy loss can lie far higher. Over 8 eV ε₁ often grazes zero, so the plasmon can be many eV wide, and another zero could have counted. Its energy hasn't been tested against measurement."], "caution": "The crystal's structure or ground state is in some doubt; see the notes after the results.", "structure": {"origin_choice": 2, "cell": {"a": 10.072, "c": 6.615}, "sites": [["La", "4a", 0, 0.75, 0.125], ["Cu", "4b", 0, 0.25, 0.375], ["Cu", "32i", 0.1239, 0.0411, 0.1852], ["Zn", "8d", 0, 0, 0.5]], "relaxed_in": "r²SCAN", "starting_structure": "a calculated one from the Alexandria database"}, "values": {"unscreened_plasma_energy_of_free_electrons_eV": 3.96, "least_unscreened_plasma_energy_over_polarisations_eV": 3.61, "polarisation_of_plasmon_and_onset": "along c", "lowest_plasmon_eV": 11.78, "interband_onset_eV": null, "reflectance_percent": {"450 nm": 54, "550 nm": 59, "633 nm": 76, "650 nm": 78}, "permittivity_at_633_nm": {"ε1": -13, "ε2": 8.7}, "dip_in_reflectance": {"wavelength_nm": 480, "reflectance_percent": 53}, "interband_ε2": {"0.5 eV": 168, "0.75 eV": 83, "1 eV": 49, "1.25 eV": 29, "1.5 eV": 17, "2 eV": 8.4, "3 eV": 11, "5 eV": 5.1}, "plasmonic_quality_−ε1/ε2_at_633_nm": 1.5, "colour_CIELAB": {"L*": 83, "a*": 8, "b*": 7, "C*": 11}, "sunlight_absorbed_by_an_opaque_piece_percent": 25, "daylight_through_a_10_nm_film_percent": 38, "width_of_hyperbolic_range_eV": 0.0, "absorption_of_a_small_sphere_in_water_um2_per_um3": {"400 to 700 nm": 21, "700 to 1350 nm": 2.3}, "mean_interband_ε2_from_800_to_2500_nm": 59}, "ground_state": {"method": "r²SCAN", "program": "dft", "energy_above_hull_meV_per_atom": 23, "magnetic_order": "none"}, "notes_on_the_results": {"notes": ["The free electrons' plasma energy is 3.96 eV (3.6 across c and 4.6 along c). The plasmon is given for light polarised along c, where the crystal conducts best. With the transitions between bands, the lowest plasmon lies at 11.78 eV, where that polarisation's ε₁ rises through zero and ε₂, with the free electrons' part, is 1.4.", "Up to 8 eV, the mean ε₂ of the transitions between bands has a local peak of 12 at 2.8 eV. For light polarised along c, the ε₂ of the transitions between bands is already over 1 at 0.3 eV, the lowest energy that is looked at, so no onset is given. A clear window, in which it stays under 1 just above the plasmon, is looked for only where the plasmon lies under 5 eV.", "At 633 nm, depending on the polarisation, it reflects 75% across c and 78% along c, a contrast of 3 points.", "The absorption of a small sphere of it in water has no strong, clear peak between 0.5 and 5 eV, but rises to 102 μm² per μm³ by 5 eV. The sphere's plasmon needs ε₁ near −3.5 and a small ε₂.", "The remaining notes are on the crystal's structure and ground state.", "Learned potentials relaxed some other structures of this formula and put them higher, and DFT didn't calculate them, so one may still be lower."]}, "run_times": {"this_property": ["r²SCAN single point with independent-particle optics (24 atoms, 180 k-points, 90-point k-mesh for the optics, 336 bands, k·p interpolation between the k-points): 6.8 min on 4 vCPUs (Intel Xeon)."]}}